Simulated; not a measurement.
{"formula": "YFe4In", "space_group": "F-43m", "property": "orbital make-up of the electronic states", "method": {"name": "r²SCAN, with Löwdin's projections of the states", "program": "our DFT code", "known_error": "In our tests on 61 crystals, our DFT code and VASP agreed within 0.05 eV on a centre and 1 point on a share nine times in ten, but another choice of orbitals often changes a share by 10 to 60% of itself, and typically moves a centre by 0.1 eV, or by 0.3 for an early metal's d and 0.7 for a metal's p."}, "notes": ["Our DFT code projects the states on free atoms' orbitals, made orthogonal by Löwdin's method, and our own script averages over energy, so counts and shares are approximate.", "A shell's centre is the mean energy of the middle 80% of its filled states, over all its element's atoms, and its marks are the means around their 10% and 90% points. Its count includes its share of the bonds, so a formally empty shell has one too.", "Energies are from the Fermi level, and states are counted down to −12 eV, or −17 for Y 4d, In 5s and In 5p. A shell may have gaps between its marks, so its centre is a mean and needn't be a level. Weight in a distant band can pull a mark far out, and the centre too.", "Densities of states are of both spins, and are converged to about 5%, except beside narrow peaks and in dips. Those at the Fermi level are averaged over about 0.1 eV, so beside a steep edge they take in its tail.", "The rest of the states lies in shells that aren't named, such as most elements' outer s, or in no orbital, as between the atoms. Most metals' empty p shells aren't projected on, so their neighbours' counts and shares take in part of that weight.", "The d shell of Y is wide enough to take in part of the neighbours' states, so its weight in the filled states and at the Fermi level can be too high.", "These states are calculated without spin–orbit coupling, which would split In 5p.", "The remaining notes are on the crystal's structure and ground state.", "r²SCAN puts the magnetic metals Cr, Fe and Co too low in energy beside many of their compounds, so one that has been made can seem unstable, most of all where that element is among its competing phases.", "r²SCAN can give a metal moments that are too large, or that the real one lacks, and can choose the wrong order."], "structure": {"cell": {"a": 7.255}, "sites": [["Y", "4a", 0, 0, 0], ["Fe", "16e", 0.6251, 0.6251, 0.6251], ["In", "4c", 0.25, 0.25, 0.25]], "relaxed_in": "r²SCAN", "starting_structure": "a calculated one from the Alexandria database"}, "values": {"filled_shells": {"Y 4d": {"electrons_per_atom": 2.5, "centre_eV": -2.33, "lower_mark_eV": -5.4, "upper_mark_eV": -0.4}, "Fe 3d": {"electrons_per_atom": 6.7, "centre_eV": -2.48, "lower_mark_eV": -4.1, "upper_mark_eV": -0.7}, "In 5s": {"electrons_per_atom": 1.2, "centre_eV": -6.31, "lower_mark_eV": -7.8, "upper_mark_eV": -2.3}, "In 5p": {"electrons_per_atom": 2.7, "centre_eV": -2.91, "lower_mark_eV": -5.3, "upper_mark_eV": -0.5}}, "states_at_the_fermi_level_per_eV_per_atom": 0.45, "mean_states_per_eV_per_atom_in_ranges_from_the_fermi_level": {"−1.5 to 0 eV": 1.09, "−0.3 to 0 eV": 0.61, "0 to 0.3 eV": 0.89, "0 to 1.5 eV": 0.61}, "shares_at_the_fermi_level_percent": {"Fe 3d": 62, "In 5p": 15, "Y 4d": 11, "the rest": 12}, "states_at_the_fermi_level_per_eV_per_atom_of_its_element": {"Y 4d": 0.29, "Fe 3d": 0.42, "In 5s": 0.013, "In 5p": 0.4}}, "ground_state": {"method": "r²SCAN", "program": "our DFT code", "energy_above_hull_meV_per_atom": 180, "magnetic_order": "ferromagnetic"}, "notes_on_the_results": {"notes": ["Within 1.5 eV of the Fermi level the density of states, per eV and atom and averaged over about 0.1 eV, is highest (1.45) at −1.10 eV. Within 1.5 eV of the Fermi level it is lowest (0.32) at +0.90 eV."]}, "run_times": {"this_property": ["Our DFT code, r²SCAN single point with density of states (6 atoms, 9×9×9 k-mesh, 16×16×16 k-mesh for the density of states, spin-polarised): 1.7 min on 4 vCPUs (Intel Xeon)."]}}